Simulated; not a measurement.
{"formula": "AgAu2Sn4", "space_group": "C2/m", "property": "relaxed structure and formation energy", "method": {"name": "r²SCAN", "program": "dft", "known_error": "On alloys and other crystals with few anions or none in our tests, it missed measured formation enthalpies by 0.05 eV per atom and volumes by 1.5% on average. Its competing phases and elements may have used any of our builds. Put on one zero, their energies agreed within 0.13 meV per atom in nine of ten, but about one magnetic run in fifty ended in another state."}, "notes": ["A learned potential took the relaxation's first steps, and DFT finished it. No distortion of lower symmetry was looked for, except any that an order of spins or orbitals brings, so the crystal may be unstable against one.", "The values with spin–orbit coupling rest on a further run, with no atom moved. All the others leave it out.", "The hull is built from a list of measured and predicted phases of these elements, in the same method. Most of those were relaxed by a learned potential and then loosely by DFT, which in a few left the potential's cell as it was.", "In our tests the cohesive energies of 22 transition metals missed by 0.4 eV per atom on average, and a compound carries its elements' errors in proportion.", "The states at the Fermi level are averaged over about 0.1 eV.", "A label such as Sn1 counts that element's sites, in the structure's order.", "The formation energy is relative to fcc Ag, fcc Au and grey Sn.", "r²SCAN puts grey tin, the reference for Sn, about 0.1 eV per atom too far below white tin, the metal (against the real difference in Mehl et al., arXiv:2010.07168). So a metal's formation energy can be about 0.1 eV too high for each Sn atom, as our fit to measured intermetallics also finds, with a wide scatter. That changes its energy above the hull only where elemental Sn is a competing phase."], "structure": {"cell": {"a": 12.999, "b": 4.355, "c": 7.04, "beta": 121.72}, "sites": [["Ag", "2a", 0, 0, 0], ["Au", "4i", 0.2584, 0, 0.2755], ["Sn", "4i", 0.1112, 0, 0.474], ["Sn", "4i", 0.3663, 0, 0.0273]], "relaxed_in": "r²SCAN", "before_relaxation": {"source": "a calculated one from the Alexandria database", "space_group": "C2/m", "cell": {"a": 13.123, "b": 4.417, "c": 7.098, "beta": 121.91}, "sites": [["Ag", "2a", 0, 0, 0], ["Au", "4i", 0.2584, 0, 0.2771], ["Sn", "4i", 0.1111, 0, 0.4741], ["Sn", "4i", 0.3674, 0, 0.03]]}}, "values": {"formation_energy_eV_per_atom": -0.04, "energy_above_hull_meV_per_atom": 42, "cohesive_energy_eV_per_atom": 3.29, "band_gap_eV": 0.0, "states_at_fermi_level_per_eV_per_atom": 0.35, "unenhanced_sommerfeld_coefficient_mJ_per_K2_per_mol_of_atoms": 0.82, "density_g_per_cm3": 9.57, "volume_Å3_per_atom": 24.21, "magnetic_order": "none", "formation_energy_with_spin_orbit_eV_per_atom": -0.049, "band_gap_with_spin_orbit_eV": 0.0, "states_at_fermi_level_with_spin_orbit_per_eV_per_atom": 0.35, "dimensions_of_bonding": 3, "is_polar": false, "nearest_neighbours_Å": {"Au–Sn": 2.75, "Ag–Sn": 2.86}, "neighbours": {"Ag": "6 Sn at 2.86 Å and 2 Au at 2.86 Å", "Au": "6 Sn at 2.75 to 2.90 Å and 1 Ag at 2.86 Å", "Sn1": "3 Au (2 at 2.75 and 1 at 2.90 Å), 1 Ag at 2.86 Å and 1 Sn at 3.10 Å", "Sn2": "3 Au (1 at 2.76 and 2 at 2.88 Å) and 2 Ag at 2.86 Å"}, "shortest_distances_of_other_pairs_Å": {"Au–Au": 3.94}, "lowest_mixture_of_other_formulas": [{"formula": "Au2Sn3", "space_group": "Pnma", "share_of_atoms": 0.714, "formation_energy_eV_per_atom": -0.115, "structure_is_from": "our own calculations"}, {"formula": "Ag", "share_of_atoms": 0.143}, {"formula": "Sn", "share_of_atoms": 0.143}], "energy_above_that_mixture_meV_per_atom": 42}, "notes_on_the_results": {"notes": ["Another structure of this formula, one from Alexandria in space group C2/m too, lies 1 meV per atom below the crystal, which counts as a tie, and has nearly the same volume.", "No lower state came from starting with parallel spins."]}, "run_times": {"relaxation_and_ground_state": ["The learned potential PET-MAD, first guess at the structure, which DFT may not use (7 atoms): 10 s on 4 vCPUs (AMD EPYC).", "r²SCAN single point, 4 runs (7 atoms): from 13 s (192 k-points, light settings) to 31 s (192 k-points, spin-polarised, light settings) on 4 vCPUs (Intel Xeon), summing to 80 s.", "r²SCAN single point (7 atoms, 576 k-points): 16 s on 16 vCPUs (Intel Xeon).", "r²SCAN relaxation, 2 runs (7 atoms): 12 s (240 k-points, 7 steps) and 49 s (576 k-points, 6 steps) on 16 vCPUs.", "r²SCAN single point with band energies (7 atoms, 270 k-points, bands at 372 k-points): 12 s on 16 vCPUs (AMD EPYC).", "r²SCAN single point with density of states (7 atoms, 135 k-points, 1,080-point k-mesh for the density of states): 9 s on 16 vCPUs (AMD EPYC).", "r²SCAN+SOC single point with density of states (7 atoms, 135 k-points, 1,080-point k-mesh for the density of states): 26 s on 16 vCPUs (AMD EPYC).", "Together these used 39 vCPU-minutes."]}}